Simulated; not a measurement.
{"title": "SiH₄ leaving (*Si)SiH₃, with a neighbour's H, on Si₀.₅Ge₀.₅(100)-(2×1), with one H on each dimer atom (after 2 H₂), at site 6", "sort": "elimination of a saturated product", "process": "chemical etching, by neutral molecules or atoms in a vacuum, with no ions, light or solvent", "equation": "(*Si)SiH₃ + *Ge–H → *Si–*Ge + SiH₄(g)", "notation": "A star marks an atom that is bound to the rest of the solid, a dot a dangling bond, and (g) one molecule or atom in the gas.", "surface": "Si₀.₅Ge₀.₅(100)-(2×1), with one H on each dimer atom. The surface had already been through (*GeH)(*Si)₂SiH + H₂(g) → (*Si)₂SiH₂ + *GeH₂. Then came (*Si)₂SiH₂ + H₂(g) → (*Si)SiH₃ + *SiH. Each earlier step gave the lowest such product that a search found, whatever its barrier.", "series": [{"series": "A surface atom takes a neighbour's end group (the atom's end groups: H₃; the atom's bonds to the solid: 1; the earlier steps: 2 × H₂; the group that moves: H)", "what_changes": "the surface and its site", "here": "Si₀.₅Ge₀.₅(100)-(2×1), with one H on each dimer atom; site 6; (*Si)SiH₃"}], "method": {"slab": "The slab was cut from the bulk crystal, with 7 atomic layers and an H-capped back. The lowest 2 layers and their H are held. For this record DFT relaxed all but the 32 held atoms of the slab's 84 (Ge₂₈Si₂₈H₂₈), in a periodic cell of 11.07 by 11.07 Å at 90° (1.22 nm²) that is 25 Å high. The cell's sides and the held atoms' places were set beforehand, with our DFT code, another plane-wave PAW code.", "dft": "Plane-wave PAW DFT in VASP 6.6.1, with a cutoff of 500 eV, a 2×2 mesh of k-points shifted from Γ by 0.5 and 0.5 of a step, Gaussian smearing of 0.01 eV and a dipole correction. Each gas is one molecule in a box, at the same cutoff. The PAW datasets are VASP's Ge_GW, Ge_d, H_GW and Si, whose projectors are applied in real space on slabs. Of an element's two, the one with the d shell as valence is for its atoms in the bonds that the search named, those that leave, those bound to N, O or F before the step, and a gas's. Structures were converged on r²SCAN+rVV10's own forces, to 0.03 eV/Å unless a doubt says otherwise, by our optimiser, in which a learned potential only chooses the next point. Each energy is then a single point from a fresh start, with its total moment held at a whole number. Where a closed shell on a slab had orbitals that polarise easily, or a narrow gap, a start with opposed moments was tried too, and a triplet if that won, if the gap was narrow or, in r²SCAN+rVV10, if one atom had filled and empty levels close together. A molecule with a small gap was tried at other total moments. Other methods began from r²SCAN+rVV10's moments, and on a slab kept an open shell's total. The lowest state is given, and that search can miss a lower one. The values in HSE06-D3(BJ), rev-vdW-DF2 and RPBE are such single points on r²SCAN+rVV10's structures, and not those methods' own minima or saddles. RPBE has no dispersion term, so can put a state that dispersion binds, as it does a large adsorbed molecule, far too high. Short launches in RPBE start each run, seed its spins, and print the charges of r²SCAN+rVV10's orbitals, which they then hold still. Their energies and forces, of which VASP can warn, aren't used. HSE06's exact exchange is on VASP's coarser grid (PRECFOCK = Fast), which by an estimate puts about 1% of such cases off by 0.02 to 0.05 eV, or over 10% of a small value.", "search": "Paths were searched with the potential PET-MAD (PET-MAD-S 1.6, learned from r²SCAN without spin), with D3(BJ) added. From 3 choices of reacting atoms it relaxed 95 poses with the bonds half made, tried to climb from 6 of them to saddles, and drove the bonds from 10 other starts, and found 13 paths, repeats included. 4 of the lowest paths were then tried in DFT. The record gives the lowest, preferring those without side reactions. Each saddle has a negative curvature in DFT, and was followed down on both sides. A lower path, or another reaction altogether, may exist. Beside those counts, a second search from 24 new starts, with another learned potential, offered DFT no further path. The lowest product was also sought by a second search, from new starts.", "clusters": "A value “on a cluster” is the slab's in HSE06-D3(BJ), plus the named method's less HSE06-D3(BJ)'s on H18Ge5Si4, which is cut from each structure around the reacting atoms, with H on its 11 cut bonds. A gas is its own cluster. Those runs are PySCF's, all-electron and scalar-relativistic (X2C), with density fitting and no counterpoise correction. The functionals are in x2c-TZVPPall with added diffuse functions, and the VV10 and rVV10 terms are evaluated on densities that were converged without them. Whatever the cluster leaves out, such as most of a molecule's binding by dispersion, stays the hybrid's. As a test of the cut, the change from r²SCAN+rVV10 to HSE06-D3(BJ) in the reaction energy differs by 0.15 eV between cluster and slab, or 7% of that value. In six steps of deposition, ωB97M-V's values on a cluster lay a mean 0.07 eV (6%) from its values on the whole slab in our DFT code, mostly binding more, and 0.19 eV (25%) for one adsorption.", "zero_point_terms": "They are harmonic, from the vibrations of 14 atoms at and around the reacting bonds, with all the others held. DFT's are from central differences of 0.03 Å, which soften the turning of an X–H, so that a free H₂'s or HF's reads up to about 200i cm⁻¹. "}, "known_errors": ["Against seven measured activation energies of eliminations from silanes, halodisilanes and germanes in the gas, r²SCAN+rVV10 with zero-point terms was off by 0.18 eV on average (8%), and missed our mark on the changes between like reactions (0.28 eV off, or about 100% of their mean size). On those molecules ωB97M-V (7%) and CCSD(T) (5%) met our marks. Taking SiF₂, SiCl₂, GeCl₂ or GeBr₂ out of a whole dimer on a perfect (100) terrace needed about twice the energy that their measured desorption temperatures imply (2.1 eV or 93% more, for an assumed prefactor of 10¹⁴ per second), which missed our mark, so a real face probably loses them by another route. These checks, and any counts of repeated searches, are from calculations in our DFT code, another code. The quickest 26 of 28 steps that were searched afresh in both codes had the same sort of outcome, though in one a search found only a part of the path. Their r²SCAN+rVV10 barriers and other energies differed by a mean 0.018 eV (under 2%), and by at most 0.05 eV but for two reaction energies (0.13 and 0.28 eV), whose searches probably found different products. The other 2 weren't compared.", "In a random 44 steps with a whole barrier, a harder search from another seed moved that by a mean 0.04 eV (3%), and lowered no highest saddle by over 0.05 eV, but in two it found only a barrier 0.3 or 0.5 eV (5 or 48%) higher. Of eight with a partial or stray path, it lowered one by 1.05 eV (75% of those barriers' mean). Of 11 with no barrier, it gave a saddle in one. ", "Energies are electronic ones, extrapolated to no smearing, with no zero-point, thermal or entropy terms and no spin–orbit coupling. They hold for this slab and coverage, and the slab's size wasn't varied for this case.", "A surface that earlier steps prepared may not be in its lowest form. ", "The earlier steps leave the group in a pit, where its neighbours' new atoms can press on it, and its leaving relieves that strain. "], "doubts": ["The alloy is one random arrangement, with each layer half Ge and every dimer Si–Ge, whereas Ge gathers at a real face.", "Some of these results are doubtful; see the notes after them."], "reacting_bonds": {"mechanism_searched": "The reacting Si atom takes H from a nearby atom, and leaves. The two atoms that lose a bond are free to join.", "site_and_mechanism": "from a nearby atom", "bonds_to_form": ["Si55–H82"], "bonds_to_break": ["Ge54–H82", "Si55–Si47"], "pairs_that_the_search_drew_together": ["Ge54–Si47"]}, "outcome": "One saddle was found on the path.", "values": [{"quantity": "barrier", "definition": "The energy of the saddle less that of the surface before the step.", "eV": {"r²SCAN+rVV10": 2.07, "HSE06-D3(BJ)": 2.12, "rev-vdW-DF2": 1.92, "RPBE": 1.79, "ωB97M-V on a cluster": null}, "agreement": "The slab's 3 methods with dispersion span 0.20 eV, or 10% of r²SCAN+rVV10's value.", "zero_point_term_to_add_eV": {"r²SCAN+rVV10": -0.1}}, {"quantity": "reverse barrier", "definition": "The energy of the saddle less that of the path's end.", "eV": {"r²SCAN+rVV10": 0.31, "HSE06-D3(BJ)": 0.28, "rev-vdW-DF2": 0.23, "RPBE": 0.3, "ωB97M-V on a cluster": null}, "agreement": "The slab's 3 methods with dispersion span 0.08 eV, or 26% of r²SCAN+rVV10's value.", "zero_point_term_to_add_eV": {"r²SCAN+rVV10": -0.05}}, {"quantity": "largest rise", "definition": "Each method's own largest rise from one state to a later one, between the reactants and the products, among the states that it calculated. In r²SCAN+rVV10 it's from the surface before the step to the saddle.", "eV": {"r²SCAN+rVV10": 2.07, "HSE06-D3(BJ)": 2.17, "rev-vdW-DF2": 1.92, "RPBE": 1.79, "ωB97M-V on a cluster": null}, "agreement": "The slab's 3 methods with dispersion span 0.25 eV, or 12% of r²SCAN+rVV10's value.", "zero_point_term_to_add_eV": {"r²SCAN+rVV10": -0.1}}, {"quantity": "reaction energy", "definition": "The energy of the products apart less that of the surface before the step. It's negative where the step releases energy. The surface after is the lowest of 2 relaxed forms.", "eV": {"r²SCAN+rVV10": 1.94, "HSE06-D3(BJ)": 2.17, "rev-vdW-DF2": 1.66, "RPBE": 1.0, "ωB97M-V on a cluster": 2.17}, "agreement": "The slab's 3 methods with dispersion agree on the sign, and span 0.51 eV, or 26% of r²SCAN+rVV10's value. RPBE, without dispersion, has the same sign as r²SCAN+rVV10.", "zero_point_term_to_add_eV": {"r²SCAN+rVV10": -0.07}}, {"quantity": "reaction energy to the lowest product found", "definition": "The energy with the H taken from Ge50 in place of Ge54, to the lowest product of a separate search over sites and conformers, which a learned potential proposed and DFT relaxed. No path to that product was calculated. This case's series take this value. Its route or site: from a nearby atom. In it Si47 is bonded to Ge38, Ge50 and Ge39; Ge50 is bonded to Si47, Si53 and Si42.", "eV": {"r²SCAN+rVV10": 1.46, "HSE06-D3(BJ)": 1.64, "rev-vdW-DF2": 1.19, "RPBE": 0.5}, "agreement": "The slab's 3 methods with dispersion agree on the sign, and span 0.45 eV, or 31% of r²SCAN+rVV10's value. RPBE, without dispersion, has the same sign as r²SCAN+rVV10."}, {"quantity": "reaction energy before anything leaves", "definition": "The energy of the path's end less that of the surface before the step.", "eV": {"r²SCAN+rVV10": 1.76, "HSE06-D3(BJ)": 1.84, "rev-vdW-DF2": 1.69, "RPBE": 1.48, "ωB97M-V on a cluster": null}, "agreement": "The slab's 3 methods with dispersion agree on the sign, and span 0.15 eV, or 9% of r²SCAN+rVV10's value. RPBE, without dispersion, has the same sign as r²SCAN+rVV10.", "zero_point_term_to_add_eV": {"r²SCAN+rVV10": -0.05}}, {"quantity": "desorption energy of what leaves", "definition": "The energy of the products apart less that of the path's end. It includes the surface's relaxation afterwards, and no barrier to it was searched for. In r²SCAN+rVV10 its surface after the step lies 0.49 eV above the lowest product found, so a better way to the gas may need up to that much less.", "eV": {"r²SCAN+rVV10": 0.18, "HSE06-D3(BJ)": 0.33, "rev-vdW-DF2": -0.03, "RPBE": -0.48, "ωB97M-V on a cluster": null}, "agreement": "The slab's 3 methods with dispersion lie on both sides of zero, and span 0.36 eV, or 200% of r²SCAN+rVV10's value. RPBE, without dispersion, has the opposite sign to r²SCAN+rVV10.", "zero_point_term_to_add_eV": {"r²SCAN+rVV10": -0.03}}], "rate_constants": {"about": "log₁₀ of rates in s⁻¹ over one saddle at one site, by harmonic transition-state theory. Each takes its method's energies, and r²SCAN+rVV10's quantum vibrations of the atoms that the zero-point terms cover, with those under 50 cm⁻¹ raised to that. The spread is that of the methods with dispersion. It isn't the whole error, since tunnelling, other paths, anharmonic motion and the other atoms' entropy are left out. None is given where a barrier is too low for the theory, or from a molecule that the method binds by under 3kT. They haven't been checked against measurements, and aren't rates of growth or etching.", "tables": [{"of": "From the surface before the step over the saddle.", "rates": [{"celsius": 25, "log10_per_second": {"r²SCAN+rVV10": -19.7, "HSE06-D3(BJ)": -20.6, "rev-vdW-DF2": -17.2, "RPBE": -14.9}, "spread_in_decades": 3.4}, {"celsius": 250, "log10_per_second": {"r²SCAN+rVV10": -5.0, "HSE06-D3(BJ)": -5.5, "rev-vdW-DF2": -3.6, "RPBE": -2.3}, "spread_in_decades": 1.9}, {"celsius": 600, "log10_per_second": {"r²SCAN+rVV10": 2.8, "HSE06-D3(BJ)": 2.5, "rev-vdW-DF2": 3.6, "RPBE": 4.4}, "spread_in_decades": 1.1}]}, {"of": "Backwards from the path's end over the saddle.", "rates": [{"celsius": 25, "log10_per_second": {"r²SCAN+rVV10": 7.5, "HSE06-D3(BJ)": 8.1, "rev-vdW-DF2": null, "RPBE": null}}, {"celsius": 250, "log10_per_second": {"r²SCAN+rVV10": 9.4, "HSE06-D3(BJ)": 9.7, "rev-vdW-DF2": null, "RPBE": null}}, {"celsius": 600, "log10_per_second": {"r²SCAN+rVV10": null, "HSE06-D3(BJ)": 10.6, "rev-vdW-DF2": null, "RPBE": null}}]}]}, "notes": ["Where two minima follow each other on the path, the saddle between them wasn't located. They can differ in conformation or in bonding.", "ωB97M-V on a cluster gave no energy for the saddle and the path's end. A closed shell or a doublet on the cluster can't stand for the slab's spin."], "states": {"about": "All of these are r²SCAN+rVV10's, unless a key names another method. An atom's number is its place in the cell, and a bonded neighbour is any atom within about 1.3 times the sum of the covalent radii, which at a saddle can be a mere contact. Energies count from the surface before the step, with any arriving gas far away. An imaginary wavenumber is from DFT's curvature along a direction that the optimiser's model gave, so its size is roughly a lower limit. Stiff vibrations are the harmonic ones above 1300 cm⁻¹, of the atoms around the reacting bonds alone. An atom's moment is that within its Voronoi cell. A slab's gap and edges are those of the whole thin slab at its k-points, surface states and underside included, so they aren't the material's own. Those points omit Γ, so they can overstate even the slab's gap, and serve only to compare states. Where a molecule has no bound empty level, its LUMO is a state of its box. The dipole is the whole cell's, and is positive where its positive end is on top. Bader's charges are left out where their basins were doubtful, and on a slab with covalent bonds between like atoms, where their signs can mislead. Hirshfeld's are on another scale, and are usually several times smaller. ", "in_order": [{"state": "the surface before the step", "is": "a minimum", "energy_eV": 0.0, "lengths_Å": {"Si55–H82": 3.6, "Ge54–H82": 1.53, "Si55–Si47": 2.35, "Ge54–Si47": 4.61}, "stiff_vibrations_per_cm": [2061, 2071, 2094, 2163, 2194, 2210], "bonded_neighbours_Å": {"Si47": "Si55 2.35, Ge50 2.39, Ge39 2.40, Ge38 2.42", "Ge54": "H82 1.53, H78 1.54, Si43 2.39, Ge46 2.43", "Si55": "H81 1.48, H83 1.49, H79 1.49, Si47 2.35", "H82": "Ge54 1.53"}, "hirshfeld_charges_e": {"Si47": 0.02, "Ge54": 0.11, "Si55": 0.19, "H82": -0.06}, "gap_eV": {"r²SCAN+rVV10": 1.8, "HSE06-D3(BJ)": 2.21}, "band_edges_from_the_vacuum_eV": {"r²SCAN+rVV10": {"highest_filled": -5.1, "lowest_empty": -3.3}, "HSE06-D3(BJ)": {"highest_filled": -5.31, "lowest_empty": -3.1}}, "dipole_e_Å": -0.02}, {"state": "the path's start", "is": "a minimum", "energy_eV": 0.0, "lengths_Å": {"Si55–H82": 3.58, "Ge54–H82": 1.54, "Si55–Si47": 2.35, "Ge54–Si47": 4.61}}, {"state": "intermediate 1", "is": "a minimum", "energy_eV": 0.0, "lengths_Å": {"Si55–H82": 3.55, "Ge54–H82": 1.53, "Si55–Si47": 2.35, "Ge54–Si47": 4.6}}, {"state": "the saddle", "is": "a saddle", "energy_eV": 2.07, "lengths_Å": {"Si55–H82": 1.56, "Ge54–H82": 2.13, "Si55–Si47": 3.27, "Ge54–Si47": 4.29}, "angles_deg": {"Ge54–H82–Si55": 147, "Si47–Si55–H82": 61}, "imaginary_wavenumber_per_cm": 246, "stiff_vibrations_per_cm": [1575, 2041, 2066, 2191, 2205, 2233], "bonded_neighbours_Å": {"Si47": "Ge38 2.38, Ge50 2.39, Ge39 2.40", "Ge54": "H78 1.54, Si43 2.37, Ge46 2.41", "Si55": "H81 1.48, H79 1.48, H83 1.49, H82 1.56", "H82": "Si55 1.56"}, "hirshfeld_charges_e": {"Si47": 0.03, "Ge54": 0.1, "Si55": 0.25, "H82": -0.08}, "moments_muB": {"cell": 0.0, "Si47": 0.43, "Ge54": -0.36}, "gap_eV": {"r²SCAN+rVV10": 0.72, "HSE06-D3(BJ)": 0.95}, "dipole_e_Å": 0.01}, {"state": "intermediate 2", "is": "a minimum", "energy_eV": 1.77, "lengths_Å": {"Si55–H82": 1.48, "Ge54–H82": 4.33, "Si55–Si47": 3.86, "Ge54–Si47": 4.39}}, {"state": "the path's end", "is": "a minimum", "energy_eV": 1.76, "lengths_Å": {"Si55–H82": 1.48, "Ge54–H82": 4.34, "Si55–Si47": 4.4, "Ge54–Si47": 4.42}, "stiff_vibrations_per_cm": [2002, 2065, 2211, 2218, 2225, 2233], "bonded_neighbours_Å": {"Si47": "Ge38 2.36, Ge50 2.39, Ge39 2.40", "Ge54": "H78 1.55, Si43 2.38, Ge46 2.42", "Si55": "H83 1.48, H82 1.48, H79 1.48, H81 1.48", "H82": "Si55 1.48"}, "hirshfeld_charges_e": {"Si47": 0.04, "Ge54": 0.07, "Si55": 0.27, "H82": -0.07}, "moments_muB": {"cell": 0.0, "Ge54": -0.59, "Si47": 0.55}, "gap_eV": {"r²SCAN+rVV10": 0.76, "HSE06-D3(BJ)": 1.15}, "dipole_e_Å": -0.01}, {"state": "the surface after the step", "is": "a minimum", "lengths_Å": {"Ge54–Si47": 2.76}, "stiff_vibrations_per_cm": [2002, 2059], "bonded_neighbours_Å": {"Si47": "Ge38 2.35, Ge50 2.41, Ge39 2.55, Ge54 2.76", "Ge54": "H78 1.55, Ge46 2.44, Si43 2.51, Si47 2.76"}, "hirshfeld_charges_e": {"Si47": 0.03, "Ge54": 0.09}, "gap_eV": {"r²SCAN+rVV10": 1.14, "HSE06-D3(BJ)": 1.53}, "band_edges_from_the_vacuum_eV": {"r²SCAN+rVV10": {"highest_filled": -5.05, "lowest_empty": -3.91}, "HSE06-D3(BJ)": {"highest_filled": -5.24, "lowest_empty": -3.71}}, "dipole_e_Å": 0.0}, {"state": "the leaving gas", "is": "a molecule of SiH₄", "lengths_Å": {"Si55–H82": 1.48}, "stiff_vibrations_per_cm": [2231, 2241, 2242, 2242], "bonded_neighbours_Å": {"Si55": "H81 1.48, H83 1.48, H82 1.48, H79 1.48", "H82": "Si55 1.48"}, "hirshfeld_charges_e": {"Si55": 0.29, "H82": -0.07}, "homo_lumo_gap_eV": {"r²SCAN+rVV10": 8.73, "HSE06-D3(BJ)": 8.97}}]}, "structures": {"about": "Positions in Å of the reacting groups and the atoms that hold them, with the vacuum along +z. The minima and saddles are r²SCAN+rVV10's. The slab is periodic in its plane, so two bonded atoms may be printed a cell apart.", "the path's start": "Ge38 11.10 8.43 12.53; Ge39 8.28 11.03 12.61; Si43 15.20 9.74 13.84; Ge46 12.38 6.95 13.98; Si47 9.62 9.62 14.03; Ge50 8.72 7.69 15.12; Ge54 13.87 8.36 15.27; Si55 9.96 10.97 15.92; H78 14.82 7.48 16.11; H79 10.04 12.42 15.61; H81 8.70 10.76 16.70; H82 13.06 9.22 16.24; H83 11.11 10.57 16.77", "the saddle": "Ge38 11.06 8.38 12.47; Ge39 8.33 11.05 12.66; Si43 15.19 9.76 13.84; Ge46 12.36 6.93 13.95; Si47 9.70 9.60 14.00; Ge50 8.73 7.73 15.13; Ge54 13.69 8.52 15.19; Si55 11.09 10.22 16.90; H78 14.26 8.03 16.53; H79 10.18 11.36 16.64; H81 10.37 9.10 17.54; H82 11.96 9.63 15.74; H83 12.15 10.70 17.83", "the path's end": "Ge38 11.08 8.37 12.43; Ge39 8.33 11.06 12.65; Si43 15.18 9.76 13.85; Ge46 12.35 6.95 13.94; Si47 9.71 9.58 13.93; Ge50 8.78 7.75 15.15; Ge54 13.77 8.42 15.22; Si55 10.52 12.39 17.21; H78 14.66 7.60 16.19; H79 10.92 13.58 16.41; H81 9.49 11.62 16.46; H82 11.70 11.53 17.44; H83 9.96 12.84 18.51"}, "notes_on_the_results": {"doubts": ["Another proposed path, which might be lower, came to nothing in DFT. It reacted in another way first."]}, "run_times": ["search for the lowest product with the learned potential PET-MAD and D3(BJ), 3 runs (82 to 84 atoms): 128 to 214 s each on 16 vCPUs (AMD EPYC).", "relaxations with the learned potential PET-MAD and D3(BJ) (84 atoms): 167 s on 8 vCPUs (AMD EPYC).", "search for the step's paths with the learned potential PET-MAD and D3(BJ) (84 atoms): 1,308 s on 16 vCPUs (AMD EPYC).", "starts for a second search with the learned potential PET-MAD and D3(BJ) (84 atoms): 242 s on 8 vCPUs (AMD EPYC).", "searches for saddles and their ends with a learned potential, and not DFT (84 atoms): 52 s on one shared H100.", "first guesses at the step's saddles with the learned potential PET-MAD and D3(BJ) (84 atoms): 212 s on 16 vCPUs (AMD EPYC).", "relaxations with a learned potential, and not DFT (79 atoms): 12 s on one shared H100.", "checks of the proposed structures with the learned potential PET-MAD and D3(BJ) (84 atoms): 29 s on 8 vCPUs (AMD EPYC).", "single points of a molecule or a capped cluster in HSE06-D3(BJ), ωB97M-V, r²SCAN+rVV10, in a triple-zeta basis, in PySCF, 2 runs (22 to 27 atoms): 201 to 287 s each on 16 vCPUs (Intel Xeon).", "single points of a molecule or a capped cluster in HSE06-D3(BJ), ωB97M-V, r²SCAN+rVV10, in a triple-zeta basis, in PySCF (5 atoms): 21 s on 8 vCPUs (AMD EPYC)."]}